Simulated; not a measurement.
{"formula": "C22H13IO2", "space_group": "P-1", "property": "band gap", "method": {"name": "HSE06, without phonons or spin–orbit coupling, but for the values that name the coupling", "program": "dft", "known_error": ""}, "notes": ["HSE06's band edges were sought on its k-mesh, at points where the ground state's bands lie at or near their edges, and where its own levels pointed to a narrower gap. So a place that symmetry doesn't fix is usually taken from those bands, and is only rough.", "The change that spin–orbit coupling makes to the gap is from HSE06 made self-consistent with it.", "Coordinates of k are in the reciprocal axes of the conventional cell."], "structure": {"cell": {"a": 9.277, "b": 9.689, "c": 10.694, "alpha": 99.38, "beta": 92.44, "gamma": 119.17}, "sites": [["C", "2i", 0.0215, 0.325, 0.039], ["C", "2i", 0.0366, 0.6618, 0.8435], ["C", "2i", 0.0792, 0.7116, 0.0753], ["C", "2i", 0.1221, 0.0525, 0.8626], ["C", "2i", 0.1569, 0.1455, 0.7699], ["C", "2i", 0.1872, 0.5004, 0.5319], ["C", "2i", 0.1941, 0.6811, 0.8448], ["C", "2i", 0.2173, 0.7161, 0.4051], ["C", "2i", 0.2324, 0.6632, 0.5155], ["C", "2i", 0.2413, 0.7381, 0.0759], ["C", "2i", 0.2458, 0.0901, 0.9615], ["C", "2i", 0.2605, 0.877, 0.4187], ["C", "2i", 0.2869, 0.6713, 0.7339], ["C", "2i", 0.2894, 0.7661, 0.6351], ["C", "2i", 0.2971, 0.7205, 0.9594], ["C", "2i", 0.316, 0.2772, 0.7767], ["C", "2i", 0.3174, 0.9806, 0.5392], ["C", "2i", 0.3334, 0.9268, 0.6493], ["C", "2i", 0.4063, 0.2212, 0.9685], ["C", "2i", 0.4403, 0.3144, 0.8747], ["C", "2i", 0.4559, 0.7157, 0.8027], ["C", "2i", 0.4598, 0.7409, 0.9312], ["H", "2i", 0.039, 0.3608, 0.2458], ["H", "2i", -0.0011, 0.9491, 0.8573], ["H", "2i", 0.0306, 0.7203, 0.1648], ["H", "2i", 0.0614, 0.1148, 0.6914], ["H", "2i", 0.1454, 0.341, 0.0366], ["H", "2i", 0.1704, 0.6331, 0.3128], ["H", "2i", 0.2193, 0.015, 0.0317], ["H", "2i", 0.2508, 0.9245, 0.3357], ["H", "2i", 0.3215, 0.7709, 0.1651], ["H", "2i", 0.3432, 0.3505, 0.7052], ["H", "2i", 0.3505, 0.1058, 0.5468], ["H", "2i", 0.3764, 1.0078, 0.7425], ["H", "2i", 0.4359, 0.5826, 0.1203], ["O", "2i", 0.1354, 0.3753, 0.4541], ["O", "2i", 0.21, 0.5055, 0.6597], ["I", "2i", 0.3663, 0.2977, 0.3017]], "relaxed_in": "r²SCAN+rVV10", "starting_structure": "a measured one from the Crystallography Open Database"}, "values": {"band_gap_eV": 3.53, "gap_type": "indirect", "valence_top_at": "zone-boundary point k = (0, 0, 0.5)", "conduction_bottom_at": "zone-boundary point k = (0.5, 0, 0)", "least_direct_gap_eV": 3.57, "least_direct_gap_at": "near k = (0.19, 0.11, 0.17)", "band_gap_with_spin_orbit_eV": 3.51, "least_direct_gap_with_spin_orbit_eV": 3.56}, "ground_state": {"method": "r²SCAN+rVV10", "program": "dft", "energy_above_hull_meV_per_atom": 220, "band_gap_eV": 2.8, "band_gap_with_spin_orbit_eV": 2.79, "magnetic_order": "none"}, "notes_on_the_results": {"notes": ["The remaining notes are on the crystal's structure and ground state.", "Its volume ends 6% smaller than in the measured structure from which it began. The calculation leaves out thermal and zero-point expansion."]}, "run_times": {"this_property": ["HSE06 single point with band energies, 2 runs (76 atoms): 33 s (8 k-points, bands at 1 k-point) and 47 s (12 k-points, bands at 7 k-points) on 32 vCPUs (Intel Xeon).", "HSE06+SOC single point with band energies (76 atoms, 8 k-points, bands at 1 k-point): 4.5 min on 32 vCPUs (Intel Xeon).", "Together these used 3.1 vCPU-hours."]}}